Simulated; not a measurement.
{"material": "amorphous SiO₂/largely crystalline HfO₂ with an oxide layer of Ge", "family": "dipole layers between amorphous silica and largely crystalline hafnia", "design": {"dopant": "Ge", "codopant": null, "share": 50}, "added_cations_1e14_per_cm2": {"Ge": 7.26}, "method": "Learned potentials made this structure. NEP89 quenched the two films, and PET-MAD relaxed them, and then, with every mass set to 25 u, melted the middle of the stack at 5000 K, held it at 3200 K for 4.5 ps, cooled it to 1400 K in 9 ps and then to 100 K, and relaxed it. r²SCAN at 500 eV (PAW, Γ point, dipole correction) then relaxed it for up to 12 steps, towards 0.12 eV/Å. Atoms tagged 0 stayed where the potentials put them, and those tagged 2 moved as one body. The undoped stacks' and crystalline oxides' values were calculated beforehand in the DFT code, with the same PAW files. A threshold shift is the vacuum step of a blank, which is the same stack with a layer of HfO₂, less this stack's.", "check_against_measurements": "This method missed its check: for six elements, differences between mean shifts were 0.32 V off, where 0.25 was allowed and predicting no change gives 0.44. That supports a large change's direction, and not its size. The other quantities are unchecked. No measured shift was compared for Ge.", "limits": "There is no silicon channel, gate metal or fixed charge, and the layer was put at the interface by hand. The potentials have no explicit long-range electrostatics. PET-MAD's energies favour large dipoles more than r²SCAN's do, so it probably exaggerates differences between layers. The slab's free faces can set its gap. The melt's height is fixed by an assumed volume for each oxide, which the added thickness mostly repeats.", "note": "This is one small glass. Its step scatters from glass to glass by 0.6 to 1.2 V, depending on the layer, so only the mean of many is a prediction. A state's shares are as the DFT code divides it among the atoms, and another division would give other shares.", "zero_of_the_shifts": "The blank only adds HfO₂ to HfO₂, which should shift nothing, yet its vacuum step lies 0.26 ± 0.05 V from that of the stack with no layer, for an unknown cause. So the zero of these shifts is unsure by about that much, and those from the blank were mostly more negative than the measured ones.", "threshold_shift_of_all_cells_V": {"mean": 0.011, "standard_error": 0.078, "cells": 122, "mean_from_the_stack_with_no_layer": 0.277}, "r2SCAN": {"vacuum_step_hafnia_less_silica_eV": -0.26, "slab_gap_eV": 3.482, "highest_filled_state_shares": {"O": 0.96, "Si": 0.0, "Hf": 0.04, "Ge": 0.0}, "lowest_empty_state_shares": {"O": 0.57, "Si": 0.37, "Hf": 0.02, "Ge": 0.04}, "threshold_shift_V": -1.202, "largest_force_left_eV_per_angstrom": 0.1, "dopants": {"Ge": {"effective_coordination_number": 4.25, "oxygen_bond_angstrom": 1.79, "share_of_its_oxygens_on_Si": 0.27, "share_of_its_oxygens_on_Hf": 0.7}}, "Si_O_Si_bridges": 40, "oxygens_on_one_Si": 15, "O_O_bonds": 0}, "structure_from_the_learned_potentials": {"cell_angstrom": [10.5, 10.5, 29.0], "elements": "O Si O O O O O O O O O O O Si Si Si O O Si Si O O O O Si Si O Si Si O Si O Si O O O O Si O Si Si O O O Si O O O O O Si O O O O O O O Si O Si O Si O O Si Si Si Si O O O Hf O O Hf Hf O O O O O O O O O O O O Hf O O O Hf O Hf O O O O O O Hf O Hf O O Hf Hf Hf O O Hf O O O Hf Hf O O O O Hf O Hf Hf O Hf O Hf O Hf O O Hf Hf O O O Hf O O O Hf Ge O O O O O O Ge Ge O O O Ge O Ge Ge O O Ge O O O O Ge", "tags": "011001110001000011001101111100011001001110000010100101100001111000110011111211222221112122211112112122211122112122221122112121221122211222111212111111111111111111111111", "positions_angstrom": [[9.02, 7.674, 5.999], [9.55, 7.436, 11.658], [3.034, 9.038, 12.487], [6.569, 7.898, 8.609], [5.704, 0.952, 7.65], [4.626, 2.332, 17.173], [8.993, 3.701, 12.504], [2.372, 1.945, 9.529], [7.184, 9.766, 6.061], [5.627, 4.313, 5.433], [6.888, 3.154, 7.318], [1.092, 3.575, 11.481], [9.786, 10.264, 5.958], [10.114, 6.482, 6.337], [3.222, 9.884, 6.279], [6.782, 3.162, 5.689], [8.131, 2.006, 15.092], [3.086, 6.946, 10.84], [4.653, 4.762, 6.698], [9.652, 3.538, 5.973], [5.257, 6.109, 10.078], [10.135, 5.922, 11.68], [3.261, 10.345, 7.831], [5.761, 2.646, 9.703], [5.536, 6.505, 14.227], [2.666, 6.161, 9.547], [2.28, 10.01, 10.222], [9.691, 1.939, 15.575], [9.175, 4.836, 8.595], [6.327, 1.685, 5.199], [5.993, 0.391, 6.127], [7.082, 9.987, 10.09], [3.143, 10.385, 11.587], [0.166, 2.249, 5.832], [3.303, 5.57, 6.274], [1.652, 7.12, 13.976], [5.41, 5.811, 7.664], [2.508, 6.942, 6.691], [4.703, 0.171, 11.21], [5.421, 3.134, 11.227], [7.793, 8.756, 9.312], [2.224, 7.022, 8.284], [3.272, 8.268, 6.199], [9.987, 6.098, 7.929], [8.67, 9.215, 6.489], [1.891, 0.118, 5.658], [8.646, 7.811, 10.34], [4.352, 3.371, 7.535], [6.013, 2.196, 12.411], [10.084, 5.055, 5.527], [0.534, 0.724, 6.361], [9.689, 4.158, 9.933], [1.067, 7.062, 5.98], [2.514, 1.122, 12.414], [6.302, 4.442, 11.64], [8.748, 9.251, 8.111], [8.274, 3.358, 5.118], [9.363, 3.619, 7.557], [5.638, 2.512, 8.124], [3.798, 3.398, 11.252], [6.081, 9.829, 11.367], [6.673, 5.379, 14.211], [10.088, 4.297, 11.494], [4.597, 10.316, 5.559], [0.81, 0.624, 7.991], [6.348, 6.304, 8.864], [2.372, 3.245, 10.512], [4.689, 6.946, 11.378], [2.168, 0.381, 8.881], [7.698, 5.417, 8.859], [6.081, 8.028, 14.222], [2.35, 4.633, 9.488], [2.498, 6.099, 15.394], [5.55, 8.287, 11.332], [6.846, 7.125, 16.853], [1.993, 0.709, 23.45], [2.23, 4.494, 19.695], [3.551, 4.782, 17.045], [3.742, 7.108, 23.881], [3.742, 9.915, 23.822], [7.241, 9.917, 23.83], [7.244, 1.858, 23.88], [3.742, 4.666, 23.827], [7.274, 9.023, 20.4], [5.185, 0.752, 19.051], [2.261, 0.202, 18.034], [8.982, 4.712, 21.874], [7.288, 2.411, 17.698], [8.991, 7.434, 22.066], [8.991, 0.712, 23.452], [5.491, 9.96, 21.868], [3.585, 8.691, 20.05], [0.897, 5.134, 16.081], [9.042, 9.307, 19.504], [0.133, 8.127, 20.326], [1.992, 5.96, 23.454], [3.254, 0.206, 15.303], [0.866, 6.015, 19.185], [8.981, 9.961, 21.868], [3.4, 4.5, 14.497], [7.24, 4.668, 23.836], [5.491, 4.712, 21.873], [5.493, 0.711, 23.454], [1.636, 3.213, 18.326], [5.469, 9.303, 19.617], [8.078, 9.252, 15.369], [3.742, 1.856, 23.88], [0.243, 3.297, 22.354], [1.771, 1.043, 14.262], [1.944, 7.799, 19.062], [1.99, 4.708, 21.872], [7.669, 9.661, 18.056], [3.744, 8.546, 22.351], [1.993, 2.182, 22.062], [5.492, 7.433, 22.069], [1.99, 9.957, 21.867], [4.565, 6.535, 17.676], [9.677, 5.945, 20.168], [0.24, 9.916, 23.82], [0.243, 7.108, 23.88], [3.89, 3.373, 20.119], [10.469, 3.767, 20.195], [0.243, 8.545, 22.35], [8.539, 4.921, 18.79], [7.242, 3.302, 22.357], [8.972, 2.876, 18.988], [7.244, 7.11, 23.882], [3.743, 3.297, 22.354], [7.314, 2.906, 20.148], [5.552, 2.789, 19.083], [0.244, 1.857, 23.879], [8.991, 5.962, 23.457], [5.495, 2.184, 22.068], [7.012, 10.054, 12.68], [7.131, 3.666, 13.268], [5.493, 5.961, 23.458], [8.992, 2.185, 22.066], [0.241, 4.666, 23.825], [10.463, 0.607, 16.185], [4.033, 0.304, 17.063], [3.301, 6.156, 19.331], [1.992, 7.431, 22.064], [0.776, 9.881, 13.944], [7.242, 8.551, 22.354], [6.844, 9.011, 16.666], [2.635, 7.4, 17.198], [0.217, 8.969, 18.086], [9.844, 0.856, 18.969], [0.377, 8.356, 11.662], [8.576, 7.258, 19.11], [4.629, 6.366, 12.852], [1.43, 8.55, 13.06], [4.022, 3.522, 15.834], [0.157, 2.315, 14.374], [2.351, 2.564, 15.828], [5.931, 4.921, 18.206], [0.547, 0.146, 17.781], [5.037, 8.964, 17.463], [6.647, 1.912, 16.136], [7.565, 8.798, 13.771], [8.66, 7.694, 12.987], [9.907, 2.976, 16.878], [1.168, 3.58, 16.722], [5.849, 7.232, 19.192], [5.718, 3.041, 15.107], [4.549, 6.622, 15.529], [6.028, 0.271, 16.13], [7.205, 6.25, 18.428]]}, "structure_after_r2SCAN": {"cell_angstrom": [10.5, 10.5, 29.0], "elements": "O Si O O O O O O O O O O O Si Si Si O O Si Si O O O O Si Si O Si Si O Si O Si O O O O Si O Si Si O O O Si O O O O O Si O O O O O O O Si O Si O Si O O Si Si Si Si O O O Hf O O Hf Hf O O O O O O O O O O O O Hf O O O Hf O Hf O O O O O O Hf O Hf O O Hf Hf Hf O O Hf O O O Hf Hf O O O O Hf O Hf Hf O Hf O Hf O Hf O O Hf Hf O O O Hf O O O Hf Ge O O O O O O Ge Ge O O O Ge O Ge Ge O O Ge O O O O Ge", "tags": "011001110001000011001101111100011001001110000010100101100001111000110011111211222221112122211112112122211122112122221122112121221122211222111212111111111111111111111111", "positions_angstrom": [[9.02, 7.674, 5.999], [9.584, 7.359, 11.621], [3.081, 8.933, 12.434], [6.569, 7.898, 8.609], [5.704, 0.952, 7.65], [4.684, 2.056, 17.093], [9.01, 3.568, 12.494], [2.386, 1.933, 9.513], [7.184, 9.766, 6.061], [5.627, 4.313, 5.433], [6.888, 3.154, 7.318], [1.084, 3.504, 11.472], [9.786, 10.264, 5.958], [10.114, 6.482, 6.337], [3.222, 9.884, 6.279], [6.782, 3.162, 5.689], [8.184, 1.742, 15.036], [3.167, 6.896, 10.813], [4.653, 4.762, 6.698], [9.652, 3.538, 5.973], [5.363, 6.045, 10.121], [10.117, 5.832, 11.691], [3.261, 10.345, 7.831], [5.756, 2.612, 9.697], [5.583, 6.343, 14.229], [2.604, 6.151, 9.558], [2.274, 9.976, 10.195], [9.739, 1.664, 15.529], [9.175, 4.836, 8.595], [6.327, 1.685, 5.199], [5.993, 0.391, 6.127], [7.151, 9.932, 10.156], [3.176, 10.284, 11.544], [0.166, 2.249, 5.832], [3.303, 5.57, 6.274], [1.76, 6.94, 13.905], [5.41, 5.811, 7.664], [2.508, 6.942, 6.691], [4.729, 0.049, 11.139], [5.414, 3.072, 11.225], [7.82, 8.721, 9.321], [2.224, 7.022, 8.284], [3.272, 8.268, 6.199], [9.987, 6.098, 7.929], [8.67, 9.215, 6.489], [1.891, 0.118, 5.658], [8.701, 7.745, 10.293], [4.352, 3.371, 7.535], [5.971, 2.08, 12.376], [10.084, 5.055, 5.527], [0.534, 0.724, 6.361], [9.684, 4.13, 9.921], [1.067, 7.062, 5.98], [2.586, 1.029, 12.378], [6.337, 4.335, 11.661], [8.748, 9.251, 8.111], [8.274, 3.358, 5.118], [9.363, 3.619, 7.557], [5.638, 2.512, 8.124], [3.802, 3.39, 11.222], [6.116, 9.756, 11.405], [6.713, 5.213, 14.199], [10.077, 4.212, 11.489], [4.597, 10.316, 5.559], [0.81, 0.624, 7.991], [6.348, 6.304, 8.864], [2.369, 3.221, 10.506], [4.755, 6.87, 11.391], [2.168, 0.381, 8.881], [7.698, 5.417, 8.859], [6.136, 7.866, 14.255], [2.3, 4.622, 9.496], [2.559, 5.874, 15.336], [5.638, 8.198, 11.385], [6.966, 6.844, 16.783], [2.055, 0.297, 23.391], [2.287, 4.139, 19.65], [3.607, 4.513, 16.976], [3.804, 6.696, 23.822], [3.804, 9.502, 23.763], [7.303, 9.504, 23.771], [7.306, 1.446, 23.821], [3.804, 4.253, 23.768], [7.332, 8.65, 20.352], [5.239, 0.447, 18.983], [2.306, -0.007, 17.933], [9.044, 4.3, 21.815], [7.349, 2.111, 17.638], [9.053, 7.021, 22.007], [9.053, 0.299, 23.393], [5.553, 9.548, 21.81], [3.651, 8.343, 19.956], [0.965, 4.881, 15.993], [9.089, 8.96, 19.468], [0.177, 7.749, 20.271], [2.054, 5.547, 23.395], [3.338, -0.033, 15.232], [0.921, 5.656, 19.14], [9.043, 9.548, 21.809], [3.484, 4.283, 14.437], [7.302, 4.255, 23.776], [5.553, 4.299, 21.814], [5.555, 0.298, 23.395], [1.708, 2.923, 18.229], [5.544, 8.99, 19.561], [8.158, 9.036, 15.374], [3.804, 1.444, 23.821], [0.305, 2.884, 22.295], [1.867, 0.843, 14.22], [1.977, 7.453, 19.039], [2.052, 4.295, 21.813], [7.712, 9.364, 18.043], [3.806, 8.133, 22.292], [2.055, 1.769, 22.004], [5.554, 7.02, 22.01], [2.052, 9.544, 21.808], [4.598, 6.226, 17.672], [9.731, 5.58, 20.112], [0.302, 9.503, 23.761], [0.305, 6.696, 23.821], [3.937, 3.01, 20.06], [10.524, 3.4, 20.119], [0.305, 8.132, 22.291], [8.595, 4.586, 18.728], [7.304, 2.889, 22.298], [9.008, 2.536, 18.942], [7.306, 6.697, 23.824], [3.805, 2.884, 22.295], [7.364, 2.544, 20.096], [5.605, 2.478, 19.026], [0.306, 1.444, 23.82], [9.053, 5.55, 23.398], [5.557, 1.771, 22.009], [6.994, 9.98, 12.755], [7.141, 3.501, 13.272], [5.555, 5.548, 23.399], [9.054, 1.772, 22.007], [0.303, 4.254, 23.766], [10.449, 0.318, 16.161], [4.094, 0.025, 17.006], [3.353, 5.809, 19.303], [2.054, 7.018, 22.006], [0.84, 9.697, 13.905], [7.304, 8.138, 22.295], [6.9, 8.722, 16.637], [2.672, 7.096, 17.171], [0.312, 8.682, 18.067], [9.893, 0.548, 18.922], [0.456, 8.215, 11.608], [8.652, 6.915, 19.047], [4.677, 6.255, 12.85], [1.503, 8.38, 13.019], [4.085, 3.272, 15.768], [0.209, 2.052, 14.338], [2.406, 2.332, 15.742], [5.99, 4.614, 18.143], [0.594, -0.137, 17.734], [5.108, 8.673, 17.394], [6.7, 1.641, 16.074], [7.588, 8.685, 13.778], [8.693, 7.649, 12.934], [9.964, 2.714, 16.817], [1.209, 3.328, 16.646], [5.923, 6.914, 19.127], [5.802, 2.819, 15.062], [4.591, 6.412, 15.516], [6.088, 0.004, 16.074], [7.274, 5.94, 18.335]]}, "run_times": ["melt and quench of 2 cells with the learned potential PET-MAD, 64 runs (168 atoms): 2,081 to 5,471 s each on 4 vCPUs (AMD EPYC, Intel Xeon).", "r²SCAN relaxation, 127 runs (168 atoms): 105 to 749 s each on 16 vCPUs (AMD EPYC, Intel Xeon).", "HSE06 single point, 4 runs (168 atoms): 431 to 1,491 s each on 16 vCPUs (AMD EPYC, Intel Xeon)."]}